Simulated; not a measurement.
{"formula": "Na2ZnGe2Se6", "space_group": "I4/mcm", "property": "the band gap in the modified Becke–Johnson potential, a semilocal stand-in for a hybrid", "method": {"name": "the mBJ potential, starting from the crystal as relaxed in r²SCAN+rVV10", "program": "VASP 6.6.1", "run_in": "mBJ", "in_general": "Tran and Blaha's potential (2009) is made for gaps. It is self-consistent on the ground state's structure and magnetic order, without spin–orbit coupling. In our tests against measured gaps, it erred by 0.2 eV without bias for 29 common s–p semiconductors, where r²SCAN was 0.55 too low. mBJ averaged 0.7 too low for wide-gap insulators, 0.4 for empty d shells and 1.3 for copper(I). Open d shells can be far off. VASP gives the potential and its levels, and our own scripts find the band edges.", "caveats": ["The authors of mBJ fitted its two parameters to the measured band gaps of 23 solids, and this crystal may have been among them."]}, "values": {"band_gap_in_mBJ_in_eV": 2.14, "excess_of_the_least_direct_gap_over_the_band_gap_in_mBJ_in_eV": 0.16}, "structure": {"cell": {"a": 7.745, "c": 18.72}, "sites": [["Na", "8f", 0, 0, 0.1163], ["Zn", "4b", 0, 0.5, 0.25], ["Ge", "8g", 0, 0.5, 0.0857], ["Se", "8h", 0.164, 0.664, 0], ["Se", "16l", 0.1691, 0.6691, 0.3379]], "relaxed_in": "r²SCAN+rVV10", "starting_structure": "a measured one from the Crystallography Open Database"}, "notes_on_the_results": {"notes": ["Band gap in mBJ, by VASP, on the structure that r²SCAN+rVV10 gave: 2.14 eV, indirect, from a point near k = (0.22, 0.22, 0) to the zone-boundary point k = (0, 0, 1). The least direct gap is 2.30 eV, at the zone-boundary point k = (0, 0, 1). Here k is in the reciprocal axes of the conventional cell.", "The potential's strength c, which follows from the cell's mean of |∇ρ|/ρ, is 1.28. Becke and Johnson's own potential has c = 1.", "Band gap in r²SCAN+rVV10 itself, by our DFT code in the ground state: 1.62 eV, indirect, from a point near k = (0.22, 0.22, 0) to the zone-boundary point k = (0, 0, 1)."]}, "run_times": {"this_calculation": ["VASP, mBJ ground state and band-edge search (22 atoms, 3×3×3 k-mesh): 11 min on 16 vCPUs (AMD EPYC)."]}}